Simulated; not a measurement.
{"material": "amorphous Si₇₆B₂₄ oxynitride with 30% N", "nominal_atomic_percent": {"B": 9.11, "N": 18.61, "O": 43.43, "Si": 28.84}, "how_its_cells_were_made": "The learned potential PET-MAD-S 1.6 cooled 6 melts of about 101 atoms (starting temperature 4300 to 4500 K) at 120 K/ps, with its pressure corrected to DFT's, to 45% of their starting temperature, and then to 300 K in a few ps. VASP, in r²SCAN+rVV10 without spin, then relaxed each glass's atoms and volume at 0 K. Springs kept the hot anions from pairing. So fast a quench leaves more disorder than a real glass has, and the composition may really crystallise or unmix.", "cell": "Number 6 of 6. One cell's values scatter about the glass's.", "atoms_in_the_cell": {"B": 9, "N": 19, "O": 45, "Si": 30}, "structure": {"method": "A learned potential's quench, last relaxed in r²SCAN+rVV10 by our DFT code.", "cubic_cell_side_angstrom": 10.845, "positions_angstrom": {"B": [[1.78, 9.81, 3.18], [9.92, 3.75, 4.64], [8.91, 7.39, 10.14], [7.76, 1.98, 0.12], [9.27, 1.13, 9.27], [2.13, 8.89, 9.61], [3.46, 0.96, 6.46], [3.53, 3.84, 9.83], [7.31, 10.36, 5.92]], "N": [[5.88, 10.23, 5.41], [8.22, 9.22, 5.75], [8.73, 0.94, 10.66], [9.22, 6.15, 0.03], [6.31, 5.5, 10.52], [9.43, 8.78, 10.4], [0.49, 3.39, 4.49], [3.77, 4.81, 8.72], [7.61, 0.83, 6.51], [9.01, 2.16, 8.32], [9.58, 5.1, 4.08], [8.08, 3.37, 10.58], [4.73, 1.68, 6.25], [3.72, 8.2, 6.1], [1.08, 9.15, 6.35], [2.13, 1.23, 5.94], [1.29, 5.99, 4.02], [2.78, 6.32, 1.78], [8.95, 2.82, 5.18]], "O": [[8.0, 4.77, 8.33], [4.84, 4.76, 1.78], [2.17, 3.83, 6.71], [0.28, 4.69, 1.78], [6.44, 1.68, 0.44], [6.49, 1.89, 4.13], [3.59, 10.55, 6.99], [1.03, 10.54, 4.03], [2.61, 8.58, 0.03], [3.99, 6.72, 3.92], [10.84, 2.3, 6.78], [4.04, 1.25, 1.08], [6.95, 4.5, 4.13], [2.38, 10.46, 2.14], [2.01, 8.48, 3.35], [7.32, 10.09, 9.41], [4.89, 0.26, 9.59], [4.15, 6.52, 10.57], [2.53, 3.82, 2.8], [2.83, 4.2, 0.12], [4.14, 0.75, 3.72], [0.98, 6.57, 10.79], [4.21, 2.69, 9.83], [9.94, 0.07, 8.74], [7.75, 5.13, 1.87], [6.66, 3.37, 6.35], [1.98, 6.44, 7.1], [10.37, 7.09, 2.36], [4.94, 9.78, 2.08], [5.44, 8.75, 10.51], [10.24, 0.03, 5.99], [6.01, 7.45, 5.43], [2.75, 8.33, 8.55], [5.56, 9.13, 7.86], [5.87, 7.36, 1.76], [10.17, 7.77, 5.02], [4.21, 5.47, 6.15], [5.89, 6.38, 8.05], [7.41, 9.58, 1.19], [9.95, 8.53, 7.75], [8.04, 7.29, 9.1], [1.02, 9.61, 9.48], [6.44, 2.47, 8.6], [7.87, 7.03, 3.82], [8.1, 6.6, 6.5]], "Si": [[4.76, 9.49, 6.5], [3.89, 0.15, 2.24], [1.08, 10.7, 5.66], [4.96, 1.5, 10.63], [5.77, 9.77, 9.3], [7.28, 3.12, 4.89], [7.54, 6.27, 7.95], [7.9, 4.98, 0.25], [1.07, 4.43, 3.27], [2.99, 5.14, 7.17], [10.64, 6.11, 1.05], [4.53, 6.88, 5.43], [7.89, 3.26, 8.87], [10.02, 9.03, 6.16], [5.94, 8.89, 1.2], [2.51, 6.96, 3.34], [7.61, 7.65, 5.33], [9.3, 1.67, 6.57], [10.33, 9.39, 9.06], [1.26, 2.74, 5.93], [10.53, 6.6, 3.96], [5.37, 6.06, 0.96], [2.26, 8.08, 6.97], [2.52, 7.01, 0.3], [8.02, 5.46, 3.44], [3.23, 4.65, 1.63], [6.27, 1.95, 7.05], [5.35, 0.92, 4.78], [8.28, 10.06, 10.73], [5.09, 5.76, 9.29]]}}, "density": {"method": "The volume that VASP's r²SCAN+rVV10 gave after the learned potential's quench.", "known_error": "It was 4% from the measured density (root mean square) in 45 oxide glasses and dense films.", "g_per_cm3": 2.51}, "thermal_conductivity": {"method": "Calculated by the harmonic theory of Allen and Feldman, in r²SCAN+rVV10 without spin, by our plane-wave PAW DFT code. That relaxed the cell's atoms again at its volume, to 0.003 eV/Å, and found its force constants by perturbation theory, at 500 eV and Γ. They were interpolated to 4×4×4 wavevectors, with the long-ranged forces of the Born charges. A mode's diffusivity sums its couplings to the others by the heat flux, and we gave that sum's delta function a Gaussian's standard deviation of 1.8 meV, which is four spacings of the lower half of the modes. The modes have Bose–Einstein statistics, and the structure is frozen at every temperature. Anharmonicity, the long free paths of sound waves, any electrons' heat and a film's interfaces are left out.", "known_error": "It usually reads low, and it failed its check on films. For about 55 bulk oxide glasses at room temperature, it gave a median 0.8 of the measured value, and 0.65 to 1.1 for eight in ten. About a quarter of those were measured as diffusivities, which we multiplied by our own heat capacities. For 19 oxide and nitride films the median was 0.8 too, but that range was 0.5 to 1.6, and it predicted the changes between one laboratory's films no better than assuming none. In–Zn and In–Ga–Zn oxides read 0.45 to 0.75, and no oxide of Hf or Zr could be checked. Other temperatures are nearly unchecked, and the cold values can be much lower still, as Si₃N₄'s was at 100 K.", "at_300_k_w_per_m_k": 0.913, "along_x_y_and_z_at_300_k_w_per_m_k": [0.939, 0.962, 0.838], "by_temperature_w_per_m_k": {"100 K": 0.386, "150 K": 0.576, "200 K": 0.72, "250 K": 0.828, "300 K": 0.913, "400 K": 1.03, "500 K": 1.11, "600 K": 1.16}}, "dielectric_response": {"method": "Perturbation theory in r²SCAN+rVV10 by our DFT code, on a shifted 2×2×2 mesh, with the ions' part from the harmonic modes at Γ. One soft mode can dominate that part in a cell.", "known_error": "These weren't themselves checked against measurements. In 356 oxide cells both constants were a median 2% above those of a method in VASP, whose static constant erred by about 25% against measured oxides. That one was 1.6 to 1.8 times too high for five of nine films with much La or Zr, and only 0.4 to 0.6 of the four highest measured constants, those of Nb₂O₅, SrTa₂O₆, LaLuO₃ and a bismuth borate.", "electronic_dielectric_constant": 2.7, "static_dielectric_constant": 5.38, "mean_born_charges_e": {"B": 2.09, "N": -2.05, "O": -1.73, "Si": 3.26}}, "run_times": ["r²SCAN+rVV10 relaxation, perturbation theory with a field and Allen–Feldman sums in our DFT code (103 atoms): 408 s on 16 vCPUs (AMD EPYC)."]}